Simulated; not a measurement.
{"formula": "PdVF6", "space_group": "P-1", "property": "magnetic ordering temperature, exchange couplings and magnons", "method": {"name": "r²SCAN+U (U = 1 eV on V) fit to collinear orders' energies, with a classical Monte Carlo", "program": "The DFT code and UppASD 6.0.2", "known_error": "On oxides and fluorides with a U it was mostly too low, and came within a quarter of the measured ordering temperature for 7 of 9 in our first test but only 1 of 11 in a second, where it gave 0.1 to 2 times the measured one, and it was far too high for a ferromagnetic iodide."}, "notes": ["The couplings are from the energies of collinear orders, with the relaxed crystal held. 24 runs were made, in cells of up to 32 atoms. The k-meshes have 24 to 54 points.", "The magnons are from linear spin-wave theory without anisotropy.", "The Curie–Weiss temperature is much rougher than an ordering temperature, and can have the wrong sign where couplings compete.", "A coupling's neighbours are the number of such pairs that an atom of its first site has, on average.", "With a U the couplings and magnons may still be too strong. Classical spins order too low, which can hide that in the temperature.", "The remaining notes are on the crystal's structure and ground state.", "r²SCAN+U can choose the wrong magnetic order, or give one to a crystal that really has none.", "With a U, an order of the d orbitals can distort a crystal far more than it really does."], "caution": "Some of these results are doubtful; see the notes after them.", "values": {"neel_temperature_K": 88, "mean_field_temperature_K": 140, "curie_weiss_temperature_K": -165, "model_keeps_the_order": true, "magnon_bandwidth_meV": 82, "fastest_magnon_speed_km_per_s": 17, "slowest_magnon_speed_km_per_s": 7.5, "mean_spins_with_what_they_induce_μB": {"Pd": 2.0, "V": 1.0}, "chief_couplings": [{"pair": "Pd–V", "distance_Å": 3.72, "neighbours": 4, "spins": "opposed", "J_meV": -9.1}, {"pair": "Pd–Pd", "distance_Å": 5.04, "neighbours": 2, "spins": "parallel", "J_meV": -5.3}, {"pair": "Pd–Pd", "distance_Å": 5.04, "neighbours": 2, "spins": "opposed", "J_meV": -2.7}, {"pair": "V–V", "distance_Å": 5.06, "neighbours": 2, "spins": "opposed", "J_meV": -2.3}]}, "structure": {"cell": {"a": 5.038, "b": 5.049, "c": 5.471, "alpha": 90.14, "beta": 116.81, "gamma": 119.74}, "sites": [["Pd", "1a", 0, 0, 0], ["V", "1g", 0, 0.5, 0.5], ["F", "2i", 0.1359, 0.7163, 0.26], ["F", "2i", 0.1438, 0.8756, 0.722], ["F", "2i", 0.4507, 0.5904, 0.7324]], "relaxed_in": "r²SCAN+U (U = 1 eV on V)", "starting_structure": "a calculated one from the Open Quantum Materials Database"}, "ground_state": {"method": "r²SCAN+U", "program": "dft", "energy_above_hull_meV_per_atom": 0, "magnetic_order": "antiferromagnetic"}, "notes_on_the_results": {"notes": ["They are fitted to E = −Σ J e·e over pairs of unit vectors, so a positive J favours parallel spins. There are 16 couplings, out to 6.3 Å, which take in those of longer bonds. Of the couplings, 11 are too small to tell from none, and taken as none. The fit misses the energies by 2.0 meV per spin, where those energies span 45 meV per spin. With only 7 of the couplings it misses by 2.3, so the others may be standing in for something else, and the results are rough.", "All of one atom's couplings add up to: Pd +31.0, V +40.8 meV. In such a sum each counts as positive where it favours this order. In the model, parallel spins lie 41 meV per spin above this order, with the structure held.", "In the model this order is stable against every small turn, so no spiral, canting or other order lies lower.", "With the same couplings, quantum spins that all had one S would have mean-field and Curie–Weiss temperatures (S + 1)/S times as large as these classical ones. But the model's moments differ in size, and if the real spins do too, no such factor holds.", "The remaining notes are on the crystal's structure and ground state.", "The crystal's relaxation began in space group R-3 with 8 atoms in the primitive cell, and didn't keep that symmetry.", "Against the structure on which the magnetic orders were first compared, the lowest one's relaxation strains the crystal by up to 1.7% and shifts atoms by up to 0.08 Å.", "The crystal has moments on Pd, which has no U, and in our tests on such compounds the gap in r²SCAN+U was typically a third of HSE06's."]}, "run_times": {"this_property": ["r²SCAN+U single point, 24 runs (spin-polarised): from 9 s (16 atoms, 54 k-points) to 34 s (32 atoms, 30 k-points) on 16 vCPUs, summing to 7.6 min.", "UppASD, classical Heisenberg Monte Carlo temperature scan with the model's ground state and spin waves (4 spins and 14 couplings per cell, supercells of some thousands of spins): 21 s on 16 vCPUs (AMD EPYC).", "Together these used 2.1 vCPU-hours."]}}